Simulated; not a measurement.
{"formula": "Mg9In2Bi", "space_group": "P4/mmm", "property": "orbital make-up of the electronic states", "method": {"name": "r²SCAN, with Löwdin's projections of the states", "program": "our DFT code", "known_error": "In our tests on 61 crystals, our DFT code and VASP agreed within 0.05 eV on a centre and 1 point on a share nine times in ten, but another choice of orbitals often changes a share by 10 to 60% of itself, and typically moves a centre by 0.1 eV, or by 0.3 for an early metal's d and 0.7 for a metal's p."}, "notes": ["Our DFT code projects the states on free atoms' orbitals, made orthogonal by Löwdin's method, and our own script averages over energy, so counts and shares are approximate.", "A shell's centre is the mean energy of the middle 80% of its filled states, over all its element's atoms, and its marks are the means around their 10% and 90% points. Its count includes its share of the bonds, so a formally empty shell has one too.", "Energies are from the Fermi level, and states are counted down to −17 eV. A shell may have gaps between its marks, so its centre is a mean and needn't be a level. Weight in a distant band can pull a mark far out, and the centre too.", "Densities of states are of both spins, and are converged to about 5%, except beside narrow peaks and in dips. Those at the Fermi level are averaged over about 0.1 eV, so beside a steep edge they take in its tail.", "These states are calculated without spin–orbit coupling, which would split Bi 6p and In 5p."], "caution": "Some of these results are doubtful; see the notes after them.", "structure": {"cell": {"a": 4.492, "c": 13.557}, "sites": [["Mg", "1a", 0, 0, 0], ["Mg", "2e", 0, 0.5, 0.5], ["Mg", "2g", 0, 0, 0.3376], ["Mg", "4i", 0, 0.5, 0.177], ["In", "2h", 0.5, 0.5, 0.3378], ["Bi", "1c", 0.5, 0.5, 0]], "relaxed_in": "r²SCAN", "starting_structure": "a calculated one from the Alexandria database"}, "values": {"filled_shells": {"In 5s": {"electrons_per_atom": 1.7, "centre_eV": -5.64, "lower_mark_eV": -7.7, "upper_mark_eV": -2.0}, "In 5p": {"electrons_per_atom": 3.6, "centre_eV": -2.48, "lower_mark_eV": -5.2, "upper_mark_eV": -0.5}, "Bi 6s": {"electrons_per_atom": 1.9, "centre_eV": -11.49, "lower_mark_eV": -11.9, "upper_mark_eV": -7.3}, "Bi 6p": {"electrons_per_atom": 4.6, "centre_eV": -3.25, "lower_mark_eV": -5.4, "upper_mark_eV": -1.2}}, "states_at_the_fermi_level_per_eV_per_atom": 0.38, "mean_states_per_eV_per_atom_in_ranges_from_the_fermi_level": {"−1.5 to 0 eV": 0.36, "−0.3 to 0 eV": 0.38, "0 to 0.3 eV": 0.39, "0 to 1.5 eV": 0.37}, "shares_at_the_fermi_level_percent": {"In 5p": 29, "Bi 6p": 7, "In 5s": 2, "Bi 6s": 1, "the rest": 61}, "states_at_the_fermi_level_per_eV_per_atom_of_its_element": {"In 5s": 0.053, "In 5p": 0.66, "Bi 6s": 0.026, "Bi 6p": 0.34}}, "ground_state": {"method": "r²SCAN", "program": "our DFT code", "energy_above_hull_meV_per_atom": 29, "magnetic_order": "none"}, "notes_on_the_results": {"notes": ["Within 1.5 eV of the Fermi level the density of states, per eV and atom and averaged over about 0.1 eV, is highest (0.45) at the upper end of that range. Within 1.5 eV of the Fermi level it is lowest (0.29) at −1.20 eV.", "The rest of the states lies in shells that aren't named, such as most elements' outer s, or in no orbital, as between the atoms. At the Fermi level it is so large that the named shells are a poor description. Most metals' empty p shells aren't projected on, so their neighbours' counts and shares take in part of that weight."]}, "run_times": {"this_property": ["Our DFT code, r²SCAN single point with density of states (12 atoms, 192 k-points, 1,125-point k-mesh for the density of states): 18 s on 16 vCPUs (AMD EPYC)."]}}